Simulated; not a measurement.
{"formula": "Cs2InAlSe4", "space_group": "C2", "property": "refractive index and optical absorption", "method": {"name": "r²SCAN+rVV10 by independent particles, moved to HSE06's gap, without excitons, local fields, phonons or spin–orbit coupling", "program": "dft", "known_error": "In our tests on 54 crystals with direct gaps over 1.2 eV, it missed the refractive index measured below the gap by 3% on average, while Abbe numbers were about a quarter too high, and absorption near the edge was often only half the measured."}, "notes": ["The onsets share the error of HSE06's gap. In our tests on 150 semiconductors to which it gave 1 to 4 eV, HSE06 missed the measured gap by 0.3 eV on average, and was up to about 1 eV too narrow in ionic ones.", "The remaining notes are on the crystal's structure and ground state.", "The gap in r²SCAN+rVV10 is typically 20 to 30% too narrow, by our tests."], "structure": {"cell": {"a": 7.772, "b": 12.456, "c": 6.334, "beta": 114.28}, "sites": [["Cs", "2a", 0, 0, 0], ["Cs", "2b", 0, 0.2814, 0.5], ["In", "2a", 0, 0.636, 0], ["Al", "2b", 0, 0.646, 0.5], ["Se", "4c", 0.1909, 0.7517, 0.8328], ["Se", "4c", 0.1949, 0.5338, 0.3769]], "relaxed_in": "r²SCAN+rVV10", "starting_structure": "a calculated one from the Open Quantum Materials Database"}, "values": {"refractive_index_at_long_wavelengths": 2.08, "electronic_permittivity": 4.34, "refractive_index_at_589_nm": 2.18, "refractive_index_at_589_nm_by_polarisation": {"nearly perpendicular to the bc plane": 2.13, "along b": 2.14, "at 3° from c": 2.26}, "birefringence_at_long_wavelengths": 0.116, "birefringence_at_589_nm": 0.13, "abbe_number": 16, "onset_of_direct_absorption_at_1_per_μm_eV": 3.56, "onset_above_band_gap_eV": 0.27, "onset_of_direct_absorption_at_10_per_μm_eV": 3.98, "direct_absorption_at_589_nm_per_μm": 0, "efficiency_of_an_ideal_solar_cell_0.5_μm_thick_by_direct_absorption_percent": 1.0}, "ground_state": {"method": "r²SCAN+rVV10", "program": "dft", "energy_above_hull_meV_per_atom": 36, "magnetic_order": "none"}, "notes_on_the_results": {"notes": ["Every transition is moved up by 0.54 eV, which makes the least direct gap 3.33 eV, as in HSE06. The band gap in HSE06 is 3.30 eV, and without phonons nothing is absorbed between the two.", "The transition across r²SCAN+rVV10's least direct gap, at Γ, is forbidden or nearly so: its Kane energy 2|p|²/m is under 0.01 eV. The first transition at that point whose mean Kane energy is 1 eV or more lies 0.22 eV higher.", "Some polarisation reaches 1 per μm at 3.54 eV, and at 3.84 eV all of them do, a spread of 0.30 eV. The first polarisation lies along b and the last nearly perpendicular to the ab plane, 90° apart.", "Up to 10 eV, the mean ε₂, smoothed by 0.1 eV, has peaks of 2.5 at 4.2 eV, 7.8 at 6.2 eV and 6.7 at 7.6 eV."]}, "run_times": {"this_property": ["HSE06 single point with band energies (8 atoms, 36 k-points, bands at 9 k-points): 31 s on 16 vCPUs (Intel Xeon).", "r²SCAN+rVV10 single point with independent-particle optics (8 atoms, 80 k-points, 98 bands, k·p interpolation between the k-points): 2.1 min on 4 vCPUs (Intel Xeon).", "r²SCAN+rVV10 single point with independent-particle optics (8 atoms, 80 k-points, 1 k-point for the optics, 20 empty bands): 48 s on 4 vCPUs (Intel Xeon).", "Together these used 20 vCPU-minutes."]}}